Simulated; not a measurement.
{"formula": "Au7GaAl2", "space_group": "C2/c", "property": "Bader charges", "method": {"name": "r²SCAN, with Bader's analysis of the density", "program": "our DFT code", "known_error": "In our tests on over 100 crystals, our DFT code's and VASP's mean charges of an element differed by 0.01 e in the median, and by about 0.3 e at most, in perchlorates, where our DFT code's match a calculation with all the electrons."}, "notes": ["Sites are numbered by element in the order of the structure's list, and are given only where an element's atoms differ by 0.05 e or more.", "A Bader charge is not an oxidation state: in a salt it's usually smaller, and in an alloy it also counts how the atoms share the space.", "Our own script averages the atoms' charges, and gives any maximum of the density on a bond between two like atoms of a non-metal or metalloid to those atoms.", "Electrons between the atoms, as in an electride, count as an atom's unless the density has a maximum there.", "The values leave out spin–orbit coupling."], "values": {"mean_charges_e": {"Au": -0.67, "Ga": 0.76, "Al": 1.97}, "charges_of_unlike_sites_e": {"Au1": -0.61, "Au2": -0.56, "Au3": -0.64, "Au4": -0.85}, "mean_basin_volumes_Å3": {"Au": 21.4, "Ga": 11.9, "Al": 6.5}}, "structure": {"cell": {"a": 13.36, "b": 5.373, "c": 10.696, "beta": 114.65}, "sites": [["Au", "4e", 0, 0.0885, 0.25], ["Au", "8f", 0.0917, 0.3125, 0.5745], ["Au", "8f", 0.1305, 0.1941, 0.9959], ["Au", "8f", 0.1938, 0.3805, 0.3599], ["Ga", "4e", 0, 0.5836, 0.25], ["Al", "8f", 0.2076, 0.0793, 0.8044]], "relaxed_in": "r²SCAN", "starting_structure": "a calculated one from the Alexandria database"}, "ground_state": {"method": "r²SCAN", "program": "our DFT code", "energy_above_hull_meV_per_atom": 55, "magnetic_order": "none"}, "run_times": {"this_property": ["Our DFT code, r²SCAN single point with Bader charges (20 atoms, 240 k-points): 16 s on 16 vCPUs (AMD EPYC)."]}}